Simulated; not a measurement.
{"formula": "GaAl3Sb4", "space_group": "P-43m", "property": "Mössbauer parameters", "of": {"nucleus": "121Sb"}, "method": {"name": "r²SCAN+rVV10", "program": "dft", "known_error": "In our tests its isomer shifts missed 16 measured ones by 0.5 mm/s on average, and its quadrupole couplings missed 83 measured ones of various elements, three of them Sb's, by 10% in the median."}, "notes": ["The parameters are for atoms at rest. Velocities are for the γ ray of 37.13 keV. The coupling is eQVzz, for the ground level's tabulated quadrupole moment Q of −543 mb (Stone, IAEA, INDC(NDS)-0833, 2021).", "The isomer shift is against InSb, from the density at the nucleus by a straight line that is fitted to the measured shifts of 16 sites. In our tests that line put InSb itself at +0.47 mm/s, and not at zero. How well it ranks similar crystals hasn't been tested.", "Spin–orbit coupling is left out, which can move the gradients at and beside Sb. In our tests it moved some heavy elements' by next to nothing, and Bi's in Bi₂Se₃ by over half.", "The remaining notes are on the crystal's structure and ground state.", "Without spin–orbit coupling, a narrow gap in r²SCAN+rVV10 of a compound of Sb, Te, Hg or Tl can be too wide as well as too narrow.", "With spin–orbit coupling a gap in r²SCAN+rVV10 is usually too narrow, so it needn't be nearer the real one than the gap without."], "values": {"sites": {"Sb": {"isomer_shift_mm_per_s": 1.28, "quadrupole_coupling_mm_per_s": -2.84, "Vzz_1e21_V_per_m2": 6.49, "asymmetry": 0, "Vzz_axis": "along ⟨111⟩ (towards a neighbouring Ga)"}}}, "structure": {"cell": {"a": 6.146}, "sites": [["Ga", "1a", 0, 0, 0], ["Al", "3c", 0, 0.5, 0.5], ["Sb", "4e", 0.2494, 0.2494, 0.2494]], "relaxed_in": "r²SCAN+rVV10", "starting_structure": "an ordered model of a disordered alloy, made by putting other elements into a structure from the Materials Project or the Crystallography Open Database and relaxing it with the learned potential PET-OMat"}, "ground_state": {"method": "r²SCAN+rVV10", "program": "dft", "energy_above_hull_meV_per_atom": 2, "magnetic_order": "none"}, "notes_on_the_results": {"notes": ["By Löwdin's projections, Sb's valence shell holds 1.41 s and 3.56 p electrons, of which the p orbital along the axis of Vzz holds 1.15 electrons, and the two across it 1.21 each on average. These counts move charge from anions to cations, so they compare only between sites with like neighbours, and to about 0.03 electron. In our tests an imbalance of under 0.2 electron followed the gradient poorly. In a few test crystals an s electron was worth about −19 mm/s of shift, and a p electron +1."]}, "run_times": {"this_property": ["r²SCAN+rVV10 single point with electric field gradients (8 atoms, 256 k-points): 10 s on 4 vCPUs (AMD EPYC).", "r²SCAN+rVV10 single point (8 atoms, 256 k-points): 13 s on 4 vCPUs (AMD EPYC).", "Together these used 92 vCPU-seconds."]}}